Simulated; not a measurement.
{"formula": "MoTe2", "space_group": "P6_3/mmc", "property": "point defect", "of": {"defect": "Te on Mo's site"}, "method": {"name": "r²SCAN+rVV10 supercell at one k-point, searched from several starting structures in PBEsol, corrected for its size, and set against HSE06's band edges, with the energies of the states that are stable or nearly so from a larger supercell of 114 atoms", "program": "VASP 6.6.1, with our DFT code for the band edges and the permittivity, and pydefect 0.10.1 for the correction", "known_error": "This sort of defect wasn't checked systematically, but donors' levels deeper than 0.1 eV were 0.4 eV from measured ones on average, and anion vacancies' 0.6 eV; formation energies were 0.5 eV off for Schottky and Frenkel pairs, nearly all in halides, and a like calculation of neutral oxygen vacancies was 0.8 eV off; those tests had no larger supercell."}, "notes": ["Charges from +2 to −2 were calculated, in a supercell of 54 atoms whose images lie 10.6 Å apart. There, at one mean-value k-point, away from Γ, VASP relaxed 21 defect structures with PBEsol, and then, with r²SCAN+rVV10, the best at each charge that the defect held. A relaxation stops, often at its first step in the second functional, once it is predicted to gain under 4 meV more in the first or 8 meV in the second, and that gain is counted. One that runs out of steps may have up to 50 meV left. The size correction (after Kumagai and Oba) uses a static permittivity of 9 to 20 by axis.", "The remaining notes are on the crystal's structure and ground state.", "Without spin–orbit coupling, a narrow gap in r²SCAN+rVV10 of a compound of Sb, Te, Hg or Tl can be too wide as well as too narrow."], "caution": "Some of these results are doubtful; see the notes after them.", "structure": {"cell": {"a": 3.542, "c": 14.18}, "sites": [["Mo", "2c", "1/3", "2/3", 0.25], ["Te", "4f", "1/3", "2/3", 0.6234]], "relaxed_in": "r²SCAN+rVV10", "starting_structure": "a measured one from the Crystallography Open Database"}, "values": {"host_band_gap_eV": 1.19, "stable_charges": null, "transition_levels": [{"charges": "+1/0", "above_valence_band_eV": null, "below_conduction_band_eV": null}, {"charges": "0/-1", "above_valence_band_eV": 0.63, "below_conduction_band_eV": 0.55}, {"charges": "-1/-2", "above_valence_band_eV": 1.18, "below_conduction_band_eV": 0.01}], "formation_energy_with_fermi_level_at_valence_band_top_eV": {"+1": 2.65, "0": 2.95, "-1": 3.59, "-2": 4.77}, "formation_energy_with_fermi_level_in_mid_gap_eV": 2.95, "growth_for_these_energies": {"favours_the_defect": "most", "chemical_potentials_from_elements_at_0_K_eV": {"Te": 0.0, "Mo": -0.92}, "in_equilibrium_with": ["elemental Te"]}, "opposite_growth": {"chemical_potentials_from_elements_at_0_K_eV": {"Te": -0.36, "Mo": -0.2}, "in_equilibrium_with": ["solid Mo₃Te₄ from the Materials Project"], "adds_to_formation_energy_eV": 1.08}, "unpaired_electrons": {"+1": 1, "0": 0, "-1": 1, "-2": 0}, "capture_of_a_carrier": {"charge_before": -1, "captures": "hole", "zero_phonon_line_eV": 0.63, "relaxation_energy_eV": 0.03, "mean_phonon_energy_meV": null, "huang_rhys_factor": null, "classical_barrier_to_nonradiative_capture_eV": null, "emission_peak_if_radiative_eV": 0.6, "emission_width_at_300_K_eV": 0.1}}, "ground_state": {"method": "r²SCAN+rVV10", "program": "our DFT code", "energy_above_hull_meV_per_atom": 0, "magnetic_order": "none"}, "notes_on_the_results": {"notes": ["Aligned by the mean electrostatic potential, HSE06's valence-band top lies 0.22 eV below r²SCAN+rVV10's, and its conduction-band bottom 0.11 eV above r²SCAN+rVV10's, whose gap is 0.86 eV with the supercell's settings. These values leave out spin–orbit coupling, which narrows the ground state's gap by 0.02 eV. Unless it is said below, a deep level stays put while those edges move, so its depth changes by that edge's shift.", "With r²SCAN+rVV10, VASP also relaxed the states that are stable or nearly so in a larger supercell, of 114 atoms whose images lie 15.4 Å apart, and corrected them likewise. That changed their energies by −0.03 eV at +1, −0.13 eV at 0, −0.15 eV at −1 and −0.21 eV at −2. The results include those changes, while the structures, the relaxation that follows a capture and the energy of any state that wasn't run there are the first cell's. Counting from the valence-band top, the first cell alone gave (+1/0) at 0.41 eV; (0/−1) at 0.66 eV. Not all of that is settled. A still larger cell might move the formation energy by up to as much again, either way.", "Not every state passed its checks in the larger supercell: at a charge of +2, a filled level lies too near an empty one there to be sure that it holds its electrons. So that cell gives no settled energy at a charge of +2. Any figure for that charge is only rough, and takes its change from the nearest states that passed, as −0.03 eV at +2.", "At a charge of +1, with one unpaired electron and 71% of the atoms' spin on four Mo and two Te, it has 5 Te at 2.81 to 3.18 Å and 2 Mo at 2.92 Å, where Mo had 6 Te at 2.72 Å, and lies 0.8 Å off the site. At a charge of 0, it has 5 Te at 2.82 to 3.20 Å and 2 Mo at 2.96 Å, where Mo had 6 Te at 2.72 Å, and lies 0.7 Å off the site. At a charge of −1, with one unpaired electron and 61% of the atoms' spin on two Mo, it has 6 Te at 2.83 to 3.35 Å and 2 Mo at 2.99 to 3.03 Å, where Mo had 6 Te at 2.72 Å, and lies 0.7 Å off the site. At a charge of −2, it has 6 Te at 2.82 to 3.38 Å and 2 Mo at 3.02 to 3.06 Å, where Mo had 6 Te at 2.72 Å, and lies 0.7 Å off the site.", "At a charge of +2 it or the atoms near it can rearrange, but the best such structure that was found seems to miss being stable by 0.23 eV (which isn't settled) where it comes nearest: it has 6 Te at 2.90 Å, where Mo had 6 Te at 2.72 Å.", "At a charge of −1 the defect can capture a hole from the valence-band top, which frees 0.63 eV. The atoms then move, by 3.4 amu^½ Å in mass-weighted distance, and give 0.03 eV to phonons, so the emission peaks at 0.60 eV. They relax too little within the cell for the phonons' energy to be told from noise, but by a classical estimate the band is 0.10 eV wide at half its height at 300 K. As it came, that energy is 20 meV, for a Huang–Rhys factor of 1.6, which is only for information. The two states' parabolas cross 2.8 eV up, which is the classical barrier to capture without light. Any error in HSE06's gap passes into these energies. With so little relaxation the barrier can't be told from noise either. In our tests in GaN, this method's emission peaks were 0.15 to 0.9 eV too low.", "That near the conduction-band bottom, and at so high a charge, (−1/−2) may not lie in the gap at all, given the error of the correction for the cell's size.", "This method gives each carrier all of its band edge's move from r²SCAN to HSE06, or none of it, though a carrier may really take a part. Carriers that several atoms near the defect share, or that spread widely only in the larger supercell, are given none, which may leave the calculated state too low at a charge of +2 and +1. So the energy at a charge of +2 turns on that, and isn't settled. That leaves the list of stable charges and the level (+1/0) unsettled.", "These numbers aren't settled, and are only for information. The charges that came out stable are +1, 0, −1 and −2. With the Fermi level at the valence-band top, the formation energy came out at 2.87 eV at a charge of +2. Counted from the valence-band top, the runs put the level (+1/0) at 0.31 eV.", "The level (−1/−2) lies inside r²SCAN's own conduction band, and would leave the gap if it moved with that edge to HSE06's. Only the nearest neighbours are listed, so longer bonds may be left out."]}, "run_times": {"this_property": ["Our DFT code, r²SCAN single point, 2 runs (6 atoms): 9 s (363 k-points) and 11 s (98 k-points) on 4 vCPUs.", "Our DFT code, r²SCAN single point with band energies, 3 runs (6 atoms): from 5 s (243 k-points, bands at 14 k-points) to 10 s (243 k-points, bands at 91 k-points) on 4 vCPUs, summing to 21 s.", "Our DFT code, HSE06 single point with band energies (6 atoms, 128 k-points, bands at 3 k-points): 39 s on 16 vCPUs (AMD EPYC).", "Our DFT code, HSE06 single point (6 atoms, 128 k-points): 21 s on 16 vCPUs (AMD EPYC).", "Our DFT code, r²SCAN DFPT Γ-point phonons, permittivity and Born charges with their ground state (6 atoms, 243 k-points, 243-point k-mesh for the density and further k-points of its own for the field's response): 24 s on 16 vCPUs (AMD EPYC).", "pydefect, finite-size charge corrections, 23 runs: 2 to 3 s each on 4 vCPUs, summing to 52 s.", "Its runs, timed or not, include those on the perfect crystal, and any on an element, but not those behind its hull of competing phases."]}}